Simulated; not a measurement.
{"formula": "RbPSe6", "space_group": "Pca2_1", "property": "the gap and the moments in a hybrid functional", "method": {"name": "a hybrid functional, starting from the crystal as relaxed in r²SCAN+rVV10", "program": "dft", "settings": {"hybrid": "r2SCAN0"}, "run_in": "r²SCAN0", "as_run": ["The DFT code calculated the crystal as relaxed in r²SCAN+rVV10, with no atom moved, in r²SCAN0, which has 25% exact exchange at every range, with the rest of exchange and correlation from r²SCAN."], "in_general": "Bands and any moments are made self-consistent in the hybrid from the ground state's magnetic order, with atoms held and without spin–orbit coupling. The less a crystal screens, the more exact exchange it needs. In our tests against 125 nonmagnetic solids' measured gaps, HSE06 was mostly nearer where PBE0 gave under 5 eV, which averaged 0.5 too wide. PBE0 was nearer above. Beyond 6.5 eV both fell short. The DFT code gives the levels and the moments, and our own scripts find the band edges among them."}, "notes": ["The DFT code calculated the crystal as relaxed in r²SCAN+rVV10, with no atom moved, in r²SCAN0, which has 25% exact exchange at every range, with the rest of exchange and correlation from r²SCAN."], "structure": {"cell": {"a": 11.792, "b": 6.852, "c": 11.414}, "sites": [["Rb", "4a", 0.1317, 0.185, 0], ["P", "4a", 0.1659, 0.7714, 0.3091], ["Se", "4a", 0.0833, 0.6735, 0.1348], ["Se", "4a", 0.1051, 0.2559, 0.6889], ["Se", "4a", 0.1246, 0.0749, 0.3384], ["Se", "4a", 0.1297, 0.9327, 0.6098], ["Se", "4a", 0.1354, 0.5629, 0.4477], ["Se", "4a", 0.1456, 0.7352, 0.7798]], "relaxed_in": "r²SCAN+rVV10", "starting_structure": "a measured one from the Crystallography Open Database"}, "values": {"band_gap_by_r²SCAN0_in_eV": 3.5}, "notes_on_the_results": {"notes": ["Band gap (r²SCAN0): 3.50 eV, indirect, from Γ to the zone-boundary point k = (0.5, 0, 0). At their nearest, the two edges' k-points lie 0.27 Å⁻¹ apart. The least direct gap is 3.51 eV, at the zone-boundary point k = (0.5, 0, 0). r²SCAN+rVV10's own gap is 2.11 eV, from a point near k = (0.5, 0.09, 0.27) to the zone-boundary point k = (0.5, 0, 0), and its least direct gap is 2.13 eV. Here k is in the reciprocal axes of the conventional cell."]}, "run_times": {"this_calculation": ["r²SCAN0 single point with band energies (32 atoms, 8 k-points, bands at 7 k-points): 91 s on 32 vCPUs (AMD EPYC)."]}}